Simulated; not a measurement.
{"formula": "Al2Ge2O7", "space_group": "P2_1/c", "property": "relaxed structure and formation energy", "method": {"name": "r²SCAN", "program": "dft", "known_error": "On oxides and halides in our tests, it missed measured formation enthalpies by 0.07 eV per atom and volumes by 1% on average. Its competing phases and elements may have used one too. Put on one zero, their energies agreed within 0.13 meV per atom in nine of ten, but about one magnetic run in fifty ended in another state."}, "notes": ["The hull is built from a list of measured and predicted phases of these elements, in the same method. Most of those were relaxed by a learned potential and then loosely by DFT, which in a few left the potential's cell as it was.", "A label such as O1 counts that element's sites, in the structure's order.", "The formation energy is relative to fcc Al, diamond Ge and O₂ molecules.", "The gap in r²SCAN is typically 20 to 30% too narrow, by our tests."], "caution": "Some of these results are doubtful; see the notes after them.", "structure": {"cell": {"a": 4.972, "b": 9.604, "c": 5.405, "beta": 104.47}, "sites": [["Al", "4e", 0.335, 0.1912, 0.6622], ["Ge", "4e", 0.1613, 0.6017, 0.3199], ["O", "2a", 0, 0, 0], ["O", "4e", 0.1016, 0.2194, 0.3303], ["O", "4e", 0.3067, 0.0092, 0.6436], ["O", "4e", 0.4306, 0.7113, 0.4969]], "relaxed_in": "r²SCAN", "before_relaxation": {"source": "a calculated one from the Alexandria database", "space_group": "P2_1/c", "cell": {"a": 5.019, "b": 9.726, "c": 5.476, "beta": 104.55}, "sites": [["Al", "4e", 0.3343, 0.1916, 0.6642], ["Ge", "4e", 0.1618, 0.6006, 0.3197], ["O", "2a", 0, 0, 0], ["O", "4e", 0.1022, 0.2183, 0.331], ["O", "4e", 0.308, 0.0103, 0.646], ["O", "4e", 0.432, 0.7115, 0.4944]]}}, "values": {"formation_energy_eV_per_atom": -2.431, "energy_above_hull_meV_per_atom": 73, "cohesive_energy_eV_per_atom": 5.6, "band_gap_eV": 4.28, "gap_is_direct": true, "least_direct_gap_eV": 4.28, "density_g_per_cm3": 4.14, "volume_Å3_per_atom": 11.36, "magnetic_order": "none", "dimensions_of_bonding": 3, "is_polar": false, "nearest_neighbours_Å": {"Ge–O": 1.71, "Al–O": 1.75}, "neighbours": {"Al": "5 O at 1.75 to 1.93 Å [distorted AlO₅ trigonal bipyramid]", "Ge": "4 O (2 at 1.71, 1 at 1.76 and 1 at 1.78 Å) [GeO₄ tetrahedron, angles 103 to 121°]", "O1": "2 Ge at 1.71 Å (180° apart)", "O2": "1 Ge at 1.76 Å and 2 Al at 1.85 and 1.90 Å", "O3": "1 Ge at 1.71 Å and 1 Al at 1.75 Å (Ge–O–Al 129°)", "O4": "1 Ge at 1.78 Å and 2 Al at 1.86 and 1.93 Å"}, "shortest_distances_of_other_pairs_Å": {"Al–Al": 2.93, "Al–Ge": 3.12, "Ge–Ge": 3.43}, "lowest_mixture_of_other_formulas": [{"formula": "Al2GeO5", "space_group": "P-1", "share_of_atoms": 0.727, "formation_energy_eV_per_atom": -2.762, "structure_is_by_analogy": true}, {"formula": "GeO2", "space_group": "P4_2/mnm", "share_of_atoms": 0.273, "formation_energy_eV_per_atom": -1.818, "structure_is_from": "the Materials Project"}], "energy_above_that_mixture_meV_per_atom": 73}, "measured": ["Measured on Al2Ge2O7 (C2/c): volume 11.39 Å³/atom (diffraction)."], "notes_on_the_results": {"notes": ["A learned potential took the relaxation's first steps, and DFT finished it. Its relaxation looked for no distortion of lower symmetry, except any that an order of spins or orbitals brings. A separate calculation of its harmonic phonons, in the same method, gave an imaginary mode. That may mean that the crystal would distort at 0 K. These values are for the structure as given.", "Through its 5 O, Al shares edges with 2 Al, and corners with 5 Ge. Through its 4 O, Ge shares corners with 5 Al and 1 Ge (Ge–O–Ge 180°).", "Another structure of this formula, a measured one (COD 1001676) in space group C2/c, lies 45 meV per atom below the crystal. That structure has a formation energy of −2.477 eV per atom and 11.5 Å³ per atom, and is listed with 22 atoms in its primitive cell. On its own mesh of k-points, that structure's gap is 4.4 eV in r²SCAN.", "No moments survive from a start with parallel spins.", "The band gap is direct, at Γ."]}, "run_times": {"relaxation_and_ground_state": ["The learned potential PET-MAD, first guess at the structure, which DFT may not use (22 atoms): 13 s on 4 vCPUs (AMD EPYC).", "r²SCAN single point (22 atoms, 40 k-points, spin-polarised): 18 s on 4 vCPUs (AMD EPYC).", "r²SCAN single point (22 atoms, 168 k-points): 9 s on 16 vCPUs (AMD EPYC).", "r²SCAN relaxation (22 atoms, 40 k-points, 5 steps): 8 s on 16 vCPUs (AMD EPYC).", "r²SCAN single point with band energies (22 atoms, 40 k-points, bands at 110 k-points): 10 s on 16 vCPUs (AMD EPYC).", "r²SCAN single point with band energies (22 atoms, 40 k-points, bands at 5 k-points): 13 s on 4 vCPUs (AMD EPYC).", "Together these used 10 vCPU-minutes."]}}